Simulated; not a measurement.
{"formula": "Sc4RuAl", "space_group": "C2/c", "property": "electric field gradients and quadrupole couplings", "method": {"name": "r²SCAN", "program": "dft", "known_error": "In our tests on 74 crystals, 83 quadrupole couplings of various elements lay typically 10% from the measured ones, and within 25% four times in five, though small ones can be far off."}, "notes": ["The gradients are for atoms at rest. Vzz is the tensor's principal value of largest size. A coupling is the size of eQVzz/h, for the isotope's tabulated quadrupole moment Q (Stone, IAEA, INDC(NDS)-0833, 2021). A site's number counts its element's sites in the structure's order."], "caution": "Some of these results are doubtful; see the notes after them.", "structure": {"cell": {"a": 8.015, "b": 11.871, "c": 5.755, "beta": 107.47}, "sites": [["Sc", "8f", 0.1076, 0.1703, 0.0473], ["Sc", "8f", 0.2112, 0.4199, 0.3926], ["Ru", "4e", 0, 0.0021, 0.25], ["Al", "4e", 0, 0.6256, 0.25]], "relaxed_in": "r²SCAN", "starting_structure": "a guess, made by putting other elements into a known structure and scaling its cell"}, "values": {"sites": {"Sc1": {"Vzz_1e21_V_per_m2": -2.01, "asymmetry": 0.39, "isotope": "45Sc", "quadrupole_coupling_size_MHz": 10.7, "highest_NQR_line_MHz": 2.26}, "Sc2": {"Vzz_1e21_V_per_m2": 1.87, "asymmetry": 0.61, "isotope": "45Sc", "quadrupole_coupling_size_MHz": 9.97, "highest_NQR_line_MHz": 2.05}, "Ru": {"Vzz_1e21_V_per_m2": -13.6, "asymmetry": 0.99, "isotope": "101Ru", "quadrupole_coupling_size_MHz": 152, "highest_NQR_line_MHz": 40.2}, "Al": {"Vzz_1e21_V_per_m2": 1.75, "asymmetry": 0.24, "Vzz_axis": "along c", "isotope": "27Al", "quadrupole_coupling_size_MHz": 6.22, "highest_NQR_line_MHz": 1.84}}}, "ground_state": {"method": "r²SCAN", "program": "dft", "energy_above_hull_meV_per_atom": 100, "magnetic_order": "none"}, "notes_on_the_results": {"notes": ["By Löwdin's projections, Al's p orbital along the axis of Vzz holds 0.94 electrons, and the two across it 0.99 each on average. These counts move charge from anions to cations, so they compare only between sites with like neighbours, and to about 0.03 electron. In our tests an imbalance of under 0.2 electron followed the gradient poorly.", "At Sc1, Sc2 and Ru, a coarser mesh of k-points may change the gradient by up to a quarter, or by 0.04 × 10²¹ V/m² where it is small.", "Where the asymmetry is near 1, Vzz's sign and axis say little.", "The remaining notes are on the crystal's structure and ground state.", "Another structure of this formula, one from Alexandria in space group F-43m, lies 72 meV per atom below the crystal."]}, "run_times": {"this_property": ["r²SCAN single point with electric field gradients, 2 runs (12 atoms): 13 s (392 k-points) and 25 s (768 k-points) on 16 vCPUs (AMD EPYC).", "r²SCAN single point (12 atoms, 392 k-points): 17 s on 16 vCPUs (AMD EPYC).", "Together these used 15 vCPU-minutes."]}}